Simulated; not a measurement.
{"material": "amorphous Fe₆₈Ta₁₆P₉Cu₇", "nominal_atomic_percent": {"Cu": 7.0, "Fe": 68.0, "P": 9.0, "Ta": 16.0}, "how_its_cells_were_made": "The learned potential PET-OMat-S 1.0 cooled 4 melts of about 100 atoms (starting temperature 2000 to 2100 K) at 22 to 23 K/ps, with its pressure corrected to DFT's, to 45% of their starting temperature, and then to 300 K in a few ps. VASP, in r²SCAN at one k-point, with collinear spin from a ferromagnetic start, then relaxed each glass's atoms and volume at 0 K. So fast a quench leaves more disorder than a real glass has, and the composition may really crystallise or unmix.", "cell": "Number 4 of 4. One cell's values scatter about the glass's.", "atoms_in_the_cell": {"Cu": 7, "Fe": 68, "P": 9, "Ta": 16}, "structure": {"method": "A learned potential's quench, relaxed in r²SCAN by VASP.", "cubic_cell_side_angstrom": 10.849, "positions_angstrom": {"Cu": [[8.47, 7.68, 4.92], [1.84, 5.71, 8.67], [1.19, 4.15, 2.92], [3.32, 3.76, 4.17], [2.1, 1.75, 3.51], [8.52, 8.08, 1.43], [5.64, 0.89, 8.62]], "Fe": [[2.89, 9.0, 0.46], [5.67, 2.85, 2.55], [7.26, 5.55, 5.04], [2.42, 7.06, 6.68], [4.38, 7.17, 1.75], [7.61, 0.87, 10.29], [5.79, 2.22, 6.63], [9.84, 1.32, 8.79], [0.23, 7.77, 8.11], [7.38, 9.18, 10.24], [5.42, 4.98, 9.86], [9.06, 10.2, 5.28], [5.34, 10.18, 3.98], [4.57, 6.01, 5.6], [6.5, 7.3, 6.49], [6.82, 9.56, 5.74], [9.96, 0.64, 0.29], [9.08, 7.45, 9.77], [2.65, 8.09, 8.9], [1.81, 5.81, 4.67], [7.93, 5.08, 9.57], [1.34, 0.14, 1.57], [4.44, 6.58, 8.13], [9.84, 2.43, 4.06], [10.43, 10.09, 7.23], [6.84, 7.03, 8.89], [2.08, 6.44, 2.07], [0.15, 2.21, 1.84], [10.02, 8.86, 3.3], [4.58, 1.59, 4.22], [3.23, 6.3, 10.56], [7.81, 3.71, 3.53], [3.88, 0.44, 2.04], [6.01, 9.11, 1.56], [9.72, 1.65, 6.44], [10.37, 5.42, 9.21], [1.4, 8.7, 2.67], [1.08, 4.44, 0.34], [3.0, 7.94, 4.37], [5.69, 3.73, 4.92], [7.12, 3.99, 0.93], [1.16, 1.18, 7.46], [5.9, 5.22, 3.01], [7.2, 2.8, 8.93], [0.7, 3.39, 8.34], [3.57, 10.22, 8.67], [4.31, 8.56, 6.26], [1.11, 1.97, 10.27], [8.19, 3.46, 5.97], [6.24, 0.63, 2.02], [10.58, 9.27, 0.89], [9.65, 0.3, 2.85], [8.25, 2.02, 1.81], [10.59, 6.6, 2.49], [8.17, 6.12, 2.81], [2.66, 2.51, 1.28], [2.04, 9.62, 6.76], [3.1, 1.72, 8.71], [2.97, 10.36, 4.47], [5.17, 10.4, 10.6], [4.82, 0.08, 6.33], [9.7, 4.2, 2.13], [2.96, 1.59, 5.95], [8.46, 8.66, 7.46], [4.87, 8.03, 10.21], [7.82, 0.38, 7.42], [3.02, 3.88, 9.79], [7.67, 9.56, 3.39]], "P": [[3.81, 5.91, 3.51], [3.03, 0.56, 10.72], [9.38, 9.9, 9.3], [9.25, 5.79, 0.56], [0.61, 5.52, 6.67], [9.15, 3.63, 8.03], [8.13, 10.38, 1.31], [3.82, 9.12, 2.61], [4.9, 3.14, 8.6]], "Ta": [[6.31, 4.84, 7.33], [0.22, 7.95, 5.4], [7.22, 1.25, 4.62], [1.05, 10.2, 9.52], [3.34, 4.14, 6.93], [0.95, 3.19, 5.56], [6.55, 6.55, 0.7], [5.86, 7.66, 3.89], [0.54, 0.11, 4.83], [0.81, 7.23, 10.81], [8.95, 6.16, 7.16], [4.02, 4.58, 1.34], [9.49, 3.18, 10.56], [5.18, 2.18, 0.08], [9.91, 5.18, 4.59], [5.85, 9.21, 8.14]]}}, "density": {"method": "The volume that VASP's r²SCAN gave after the learned potential's quench.", "known_error": "Against 31 measured amorphous metals it was 3% high on average, and its root-mean-square error in a change was 9%.", "g_per_cm3": 9.64}}